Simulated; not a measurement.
{"formula": "LiAgMgF4", "space_group": "Imma", "property": "spin–orbit splittings at the band edges", "method": {"name": "r²SCAN with spin–orbit coupling", "program": "dft", "known_error": "In our tests on 11 semiconductors with no atom heavier than tellurium, r²SCAN's split-off energies were typically 5% under the measured ones (in Carrier and Wei, arXiv:cond-mat/0403409), while its gaps are usually too narrow, and its spin splittings have had only one test against measurement (Sakano et al., arXiv:1205.3005)."}, "notes": ["The bands, and so the gap, were made self-consistent with spin–orbit coupling, with no atom moved.", "The crystal has an inversion, which with time reversal keeps every level twofold, so no band's spins are split.", "The remaining notes are on the crystal's structure and ground state.", "r²SCAN puts Cu's and Ag's filled d levels too high, so such a compound's gap is typically 1 to 2 eV too narrow, and can close."], "values": {"r²SCAN_gap_without_the_coupling_eV": 2.78, "r²SCAN_gap_with_the_coupling_eV": 2.68, "valence_top_at": "Γ", "conduction_bottom_at": "Γ", "valence_spin_splitting_meV": 0, "valence_spin_splitting_coefficient_α_eV_Å": 0, "conduction_spin_splitting_meV": 0, "conduction_spin_splitting_coefficient_α_eV_Å": 0}, "structure": {"cell": {"a": 5.695, "b": 6.268, "c": 9.798}, "sites": [["Li", "4c", 0.25, 0.25, 0.25], ["Ag", "4e", 0, 0.25, 0.6699], ["Mg", "4a", 0, 0, 0], ["F", "8h", 0, 0.0452, 0.2004], ["F", "8i", 0.2229, 0.25, 0.0019]], "relaxed_in": "r²SCAN", "starting_structure": "a calculated one from the Alexandria database"}, "ground_state": {"method": "r²SCAN", "program": "dft", "energy_above_hull_meV_per_atom": 82, "magnetic_order": "none"}, "notes_on_the_results": {"notes": ["Without the coupling, neither edge is a threefold level that lies clear of the other bands, so no split-off energy is given."]}, "run_times": {"this_property": ["r²SCAN+SOC single point with band energies (14 atoms, 72 k-points, with a search for the band edges over many further k-points): 13 s on 16 vCPUs (Intel Xeon)."]}}